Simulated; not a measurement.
{"formula": "Zr3C2", "space_group": "C2/m", "property": "electric field gradients and quadrupole couplings", "method": {"name": "r²SCAN", "program": "dft", "known_error": "In our tests on 74 crystals, 83 quadrupole couplings of various elements lay typically 10% from the measured ones, and within 25% four times in five, though small ones can be far off."}, "notes": ["The gradients are for atoms at rest. Vzz is the tensor's principal value of largest size. A coupling is the size of eQVzz/h, for the isotope's tabulated quadrupole moment Q (Stone, IAEA, INDC(NDS)-0833, 2021). A site's number counts its element's sites in the structure's order.", "At C1, C2 and C3, a coarser mesh of k-points may change the gradient by up to a quarter, or by 0.04 × 10²¹ V/m² where it is small."], "caution": "Some of these results are doubtful; see the notes after them.", "structure": {"cell": {"a": 5.784, "b": 9.998, "c": 5.787, "beta": 109.79}, "sites": [["Zr", "4i", 0.2645, 0, 0.7564], ["Zr", "8j", 0.2472, 0.3399, 0.7661], ["C", "2a", 0, 0, 0], ["C", "2d", 0, 0.5, 0.5], ["C", "4g", 0, 0.3343, 0]], "relaxed_in": "r²SCAN", "starting_structure": "a calculated one from the Open Quantum Materials Database"}, "values": {"sites": {"Zr1": {"Vzz_1e21_V_per_m2": -7.55, "asymmetry": 0.14, "Vzz_axis": "towards a neighbouring C", "isotope": "91Zr", "quadrupole_coupling_size_MHz": 32.1, "highest_NQR_line_MHz": 9.6}, "Zr2": {"Vzz_1e21_V_per_m2": -7.64, "asymmetry": 0.07, "Vzz_axis": "towards a neighbouring C", "isotope": "91Zr", "quadrupole_coupling_size_MHz": 32.5, "highest_NQR_line_MHz": 9.75}, "C1": {"Vzz_1e21_V_per_m2": 1.11, "asymmetry": 0.01}, "C2": {"Vzz_1e21_V_per_m2": -0.52, "asymmetry": 0.36}, "C3": {"Vzz_1e21_V_per_m2": -0.53, "asymmetry": 0.87}}}, "ground_state": {"method": "r²SCAN", "program": "dft", "energy_above_hull_meV_per_atom": 0, "magnetic_order": "none"}, "notes_on_the_results": {"notes": ["Where the asymmetry is near 1, Vzz's sign and axis say little."]}, "run_times": {"this_property": ["r²SCAN single point with electric field gradients, 2 runs (10 atoms): 11 s (11×11×11 k-mesh) and 20 s (14×14×14 k-mesh) on 16 vCPUs (AMD EPYC)."]}}